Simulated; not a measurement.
{"formula": "KPaBr5", "space_group": "C2/c", "property": "Bader charges", "method": {"name": "r²SCAN+rVV10, with Bader's analysis of the density", "program": "our DFT code", "known_error": "In our tests on over 100 crystals, our DFT code's and VASP's mean charges of an element differed by 0.01 e in the median, and by about 0.3 e at most, in perchlorates, where our DFT code's match a calculation with all the electrons."}, "notes": ["A Bader charge is not an oxidation state: in a salt it's usually smaller, and in an alloy it also counts how the atoms share the space.", "Our own script averages the atoms' charges, and gives any maximum of the density on a bond between two like atoms of a non-metal or metalloid to those atoms.", "The values leave out spin–orbit coupling.", "The remaining notes are on the crystal's structure and ground state.", "Few compounds of Pa have been made, so a missing competing phase is likelier than usual.", "A partly filled 5f shell has several states in r²SCAN, and a calculation can end in one that is up to 0.1 eV per atom above the lowest, with another gap and another ranking of the magnetic orders.", "r²SCAN puts the filled 5f levels of protactinium too high and the empty ones too low, so the real gap may be much wider than r²SCAN's, as it was by 1.5 to 2 eV in our tests of three dioxides.", "With spin–orbit coupling a gap in r²SCAN+rVV10 is usually too narrow, so it needn't be nearer the real one than the gap without.", "r²SCAN+rVV10 can choose the wrong magnetic order, or give one to a crystal that really has none."], "caution": "The crystal's structure or ground state is in some doubt; see the notes after the results.", "structure": {"cell": {"a": 12.323, "b": 7.869, "c": 11.523, "beta": 114.29}, "sites": [["K", "4e", 0, 0.4907, 0.25], ["Pa", "4a", 0, 0, 0], ["Br", "4e", 0, 0.057, 0.25], ["Br", "8f", 0.1094, 0.3135, 1.0248], ["Br", "8f", 0.2148, 0.1576, 0.626]], "relaxed_in": "r²SCAN+rVV10", "starting_structure": "a calculated one from the Alexandria database"}, "values": {"mean_charges_e": {"K": 0.88, "Pa": 2.31, "Br": -0.64}, "mean_basin_volumes_Å3": {"K": 23.5, "Pa": 20.9, "Br": 41.5}}, "ground_state": {"method": "r²SCAN+rVV10", "program": "our DFT code", "energy_above_hull_meV_per_atom": 67, "magnetic_order": "antiferromagnetic"}, "notes_on_the_results": {"notes": ["The remaining notes are on the crystal's structure and ground state.", "The crystal's relaxation moved far from the starting structure.", "The ground state's moments on protactinium are the spins alone, without the orbital moments that spin–orbit coupling brings. The real moments on protactinium, and their order, may be quite different, or they may vanish."]}, "run_times": {"this_property": ["Our DFT code, r²SCAN+rVV10 single point with Bader charges (14 atoms, 75 k-points, spin-polarised): 95 s on 16 vCPUs (Intel Xeon)."]}}